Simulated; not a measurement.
{"formula": "MgSi(BO3)2", "space_group": "R-3", "property": "lattice thermal conductivity", "of": {"temperature_K": 300}, "method": {"name": "the phonons' Boltzmann equation with three-phonon, four-phonon and isotope scattering, and wave-like tunnelling between branches, on forces from r²SCAN", "program": "The DFT code, phono3py 4.13 and FourPhonon 1.3, with our own scripts for the force constants", "known_error": "In our test of r²SCAN near 300 K on 44 crystals that are bonded in three dimensions, it lay typically 13% above single crystals' measured values and 50% above polycrystals', and one in ten was off by a factor of 2."}, "notes": ["The conductivity is a mean over directions, for the perfect lattice as it is at 0 K, whether or not that survives to this temperature.", "The force constants were fitted to the forces in 142 randomly displaced supercells, with Born charges found by perturbation theory with r²SCAN.", "The strongest bonds set the cubic forces' share, which says little of a loosely held atom.", "The carriers' medians are weighted by the heat that each mode carries, and that of the free path needn't be the product of the other two. These medians follow whichever modes still carry the heat, so more scattering can raise them.", "Branches are counted from the lowest at each wavevector.", "The phonons' mesh has 1,089 wavevectors, and a listed mode's share of the heat is that of all its equivalent wavevectors together. The modes nearest Γ also stand for the longer waves that the mesh misses, so their shares, and those of the lowest frequencies, depend on the mesh.", "Tunnelling between branches is in the conductivity, and is left out of the shares of the heat and of the medians.", "The grains' walls are taken to scatter every phonon. The values by axis within one grain include tunnelling.", "The crystal is taken as perfectly ordered, and any mixing of its elements on one kind of site, as in a solid solution, would usually lower the conductivity, and greatly if their masses differ widely.", "Wavevectors q are in the reciprocal axes of the conventional cell.", "The remaining notes are on the crystal's structure and ground state.", "The gap in r²SCAN is typically 20 to 30% too narrow, by our tests."], "values": {"conductivity_W_per_m_K": 25, "conductivity_by_axis_W_per_m_K": {"a": 30, "b": 30, "c": 16}, "isotopically_pure_conductivity_W_per_m_K": 26, "conductivity_in_100_nm_grains_W_per_m_K": 17, "conductivity_by_axis_within_one_100_nm_grain_W_per_m_K": {"a": 20, "b": 20, "c": 10}, "frequency_below_which_heat_is_carried_in_100_nm_grains_cm-1": {"50%": 188, "90%": 385}, "percent_of_heat_by_the_lowest_three_branches_in_100_nm_grains": 74, "lattice_thermal_diffusivity_mm2_per_s": 9.0, "isochoric_heat_capacity_MJ_per_m3_K": 2.81, "heat_carriers": {"median_free_path_nm": 37, "median_speed_km_per_s": 5.8, "median_lifetime_ps": 6.1, "percent_of_heat_capacity_that_carries_half_the_heat": 2.2}, "frequency_below_which_heat_is_carried_cm-1": {"50%": 161, "90%": 343}, "percent_of_heat_by_frequency_cm-1": {"0 to 100": 25, "100 to 150": 19, "150 to 200": 23, "200 to 250": 14, "250 to 300": 5, "300 to 350": 4, "350 to 400": 4, "400 to 450": 2, "over 450": 4}, "percent_of_heat_by_branch": {"1": 26, "2": 31, "3": 25, "4": 2, "5": 2, "6": 2, "7 to 30": 13}, "modes_that_carry_the_most_heat": [{"branch": 3, "at": "q = (1/11, 0, 0)", "equivalent_wavevectors": 6, "frequency_cm-1": 91, "speed_km_per_s": 12, "lifetime_ps": 19, "percent_of_heat": 4.7}, {"branch": 2, "at": "q = (1/11, 0, 0)", "equivalent_wavevectors": 6, "frequency_cm-1": 56, "speed_km_per_s": 7.2, "lifetime_ps": 29, "percent_of_heat": 2.9}, {"branch": 2, "at": "q = (1/11, 0, 1/3)", "equivalent_wavevectors": 6, "frequency_cm-1": 67, "speed_km_per_s": 6.2, "lifetime_ps": 38, "percent_of_heat": 2.6}, {"branch": 1, "at": "q = (0, 1/11, 1/3)", "equivalent_wavevectors": 6, "frequency_cm-1": 69, "speed_km_per_s": 6.2, "lifetime_ps": 32, "percent_of_heat": 2.1}, {"branch": 3, "at": "q = (0, 0, 1/3)", "equivalent_wavevectors": 2, "frequency_cm-1": 68, "speed_km_per_s": 8.4, "lifetime_ps": 41, "percent_of_heat": 2.1}, {"branch": 3, "at": "q = (0, 1/11, 1/3)", "equivalent_wavevectors": 6, "frequency_cm-1": 99, "speed_km_per_s": 9.7, "lifetime_ps": 11, "percent_of_heat": 1.7}, {"branch": 2, "at": "q = (1/11, 1/11, 1/3)", "equivalent_wavevectors": 6, "frequency_cm-1": 102, "speed_km_per_s": 6.9, "lifetime_ps": 25, "percent_of_heat": 1.6}, {"branch": 3, "at": "q = (1/11, 0, 1/3)", "equivalent_wavevectors": 6, "frequency_cm-1": 107, "speed_km_per_s": 10, "lifetime_ps": 8.9, "percent_of_heat": 1.6}], "heat_capacity_weighted_anharmonic_linewidth_percent_of_frequency": 0.69, "cubic_forces_at_classical_thermal_displacements_percent_of_harmonic": 11, "four_phonon_percent_of_heat_carrying_phonons_scattering": 4, "tunnelling_percent_of_conductivity": 1}, "structure": {"cell": {"a": 4.486, "c": 14.096}, "sites": [["Mg", "3a", 0, 0, 0], ["Si", "3b", 0, 0, 0.5], ["B", "6c", 0, 0, 0.2388], ["O", "18f", 0.0106, 0.3794, 0.9079]], "relaxed_in": "r²SCAN", "starting_structure": "a calculated one from the Alexandria database"}, "ground_state": {"method": "r²SCAN", "program": "dft", "energy_above_hull_meV_per_atom": 61, "magnetic_order": "none"}, "notes_on_the_results": {"notes": ["The conductivity would be 4% higher without four-phonon scattering, and 1% higher in the relaxation-time approximation.", "Our own correction for the longest sound waves, which phono3py's mesh samples poorly, gives 9% of the conductivity.", "By the fitted force constants, the lowest optical mode at Γ is 296 cm⁻¹, moving the atoms mostly perpendicular to c, with 75% of its kinetic energy on Mg and 22% on O; and the lowest mode of the waves that double the cell, at q = (0, 0, 3/2), is 128 cm⁻¹, moving the atoms mostly perpendicular to c, with 65% of its kinetic energy on O, 21% on Si and 14% on B. A mode can be low because its atoms are heavy, so these shares needn't show which atom is held most loosely.", "A separate calculation of its harmonic spectrum, by frozen waves, found no imaginary mode at its own wavevectors."]}, "run_times": {"this_property": ["Drawing of randomly displaced supercells: 2 s on 4 vCPUs (Intel Xeon).", "r²SCAN single point, 144 runs: from 5 s (30 atoms, 12 k-points) to 17 s (50 atoms, 12 k-points) on 4 vCPUs (AMD EPYC), summing to 24 min.", "r²SCAN single point, 2 runs (50 atoms, 16 k-points): 9 to 11 s each on 16 vCPUs.", "r²SCAN DFPT permittivity and Born charges with their ground state (10 atoms, 100 k-points, further k-points of its own for the field's response): 8 s on 16 vCPUs (Intel Xeon).", "phono3py and FourPhonon, phonon Boltzmann transport with three-phonon scattering and randomly sampled four-phonon processes, after a fit of force constants to given forces (10 atoms, 1,089 three-phonon q-points): 4.0 min on 16 vCPUs (AMD EPYC).", "Together these used 2.8 vCPU-hours."]}}